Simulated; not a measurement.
{"formula": "MgIn2SnAs4", "space_group": "I-42m", "property": "refractive index and optical absorption", "method": {"name": "r²SCAN+rVV10 by independent particles, moved to HSE06's gap, without excitons, local fields, phonons or spin–orbit coupling", "program": "dft", "known_error": "In our tests on 54 crystals with direct gaps over 1.2 eV, it missed the refractive index measured below the gap by 3% on average, while Abbe numbers were about a quarter too high, and absorption near the edge was often only half the measured."}, "caution": "Some of these results are doubtful; see the notes after them.", "values": {"refractive_index_at_long_wavelengths": 3.24, "electronic_permittivity": 10.5, "refractive_index_at_589_nm": 3.81, "refractive_index_at_589_nm_by_polarisation": {"across c": 3.79, "along c": 3.85}, "birefringence_at_long_wavelengths": 0.02, "birefringence_at_589_nm": 0.053, "abbe_number": null, "onset_of_direct_absorption_at_1_per_μm_eV": 0.99, "onset_above_band_gap_eV": 0.07, "onset_of_direct_absorption_at_10_per_μm_eV": 2.18, "direct_absorption_at_589_nm_per_μm": 8.6, "efficiency_of_an_ideal_solar_cell_0.5_μm_thick_by_direct_absorption_percent": 27.9}, "structure": {"cell": {"a": 6.076, "c": 12.018}, "sites": [["Mg", "2a", 0, 0, 0], ["In", "4d", 0, 0.5, 0.25], ["Sn", "2b", 0, 0, 0.5], ["As", "8i", 0.2493, 0.2493, 0.1229]], "relaxed_in": "r²SCAN+rVV10", "starting_structure": "a calculated one, made by putting other elements into a structure from the Materials Project or the Crystallography Open Database and relaxing it with the learned potential PET-OMat"}, "ground_state": {"method": "r²SCAN+rVV10", "program": "dft", "energy_above_hull_meV_per_atom": 0, "magnetic_order": "none"}, "notes_on_the_results": {"notes": ["Every transition is moved up by 0.28 eV, which makes the least direct gap 0.92 eV, as in HSE06. That is also its band gap.", "The transition across r²SCAN+rVV10's least direct gap, at Γ, is allowed: its Kane energy 2|p|²/m is 13 eV, as a mean over polarisations (13 across c and 12 along c). That is summed over the 3 transitions within about 0.03 eV of the lowest.", "Up to 8 eV, the mean ε₂, smoothed, has peaks of 11 at 2.7 eV and 17 at 4.5 eV.", "Light of 589 nm lies above the direct gap, so the index there is the real part of a complex one, which we haven't tested and which can change fast with the wavelength. The mean index rises by 0.5209 from 656 to 486 nm, for an Abbe number of 5.4, which doesn't count, since the crystal absorbs at or near those wavelengths.", "Sunlight (AM1.5G) offers 52.1 mA/cm² above the band gap of 0.92 eV, of which a film 500 nm thick on a mirror, with no reflection at its front, absorbs 48.3. With only the radiative loss of a perfect absorber with that gap, a film's efficiency would be 27.9%.", "Spin–orbit coupling, which is left out, narrows the least direct gap by 0.11 eV, and may move the onsets by as much.", "The onsets share the error of HSE06's gap. In our tests on 27 semiconductors to which it gave under 1 eV, HSE06 missed the measured gap by 0.2 eV on average.", "The remaining notes are on the crystal's structure and ground state.", "At its size, the gap in r²SCAN+rVV10 is typically 20 to 40% too narrow, by our tests, and can be under half the real one."]}, "run_times": {"this_property": ["HSE06 single point (8 atoms, 75 k-points): 20 s on 16 vCPUs (AMD EPYC).", "r²SCAN+rVV10 single point with independent-particle optics, 2 runs (8 atoms, 147 k-points): 18 s (1 k-point for the optics, 13 empty bands) and 94 s (40 empty bands) on 4 vCPUs (AMD EPYC).", "Together these used 13 vCPU-minutes."]}}